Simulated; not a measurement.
{"formula": "ZrPd4Zn2Ga", "space_group": "P4/mmm", "property": "relaxed structure and formation energy", "method": {"name": "r²SCAN", "program": "dft", "known_error": "On alloys and other crystals with few anions or none in our tests, it missed measured formation enthalpies by 0.05 eV per atom and volumes by 1.5% on average. Its competing phases and elements may have used any of our builds. Put on one zero, their energies agreed within 0.13 meV per atom in nine of ten, but about one magnetic run in fifty ended in another state."}, "notes": ["DFT took every step of the relaxation. No distortion of lower symmetry was looked for, except any that an order of spins or orbitals brings, so the crystal may be unstable against one.", "The hull is built from a list of measured and predicted phases of these elements, in the same method. Most of those were relaxed by a learned potential and then loosely by DFT, which in a few left the potential's cell as it was.", "In our tests the cohesive energies of 22 transition metals missed by 0.4 eV per atom on average, and a compound carries its elements' errors in proportion.", "The states at the Fermi level are averaged over about 0.1 eV.", "A label such as Zn1 counts that element's sites, in the structure's order.", "Our list of phases has no other structure of this formula, so none was compared."], "caution": "Some of these results are doubtful; see the notes after them.", "values": {"formation_energy_eV_per_atom": -0.611, "energy_above_hull_meV_per_atom": 86, "cohesive_energy_eV_per_atom": 4.1, "band_gap_eV": 0.0, "states_at_fermi_level_per_eV_per_atom": 0.45, "unenhanced_sommerfeld_coefficient_mJ_per_K2_per_mol_of_atoms": 1.06, "density_g_per_cm3": 9.76, "volume_Å3_per_atom": 15.25, "magnetic_order": "none", "dimensions_of_bonding": 3, "is_polar": false, "nearest_neighbours_Å": {"Pd–Ga": 2.66, "Pd–Zn": 2.66, "Zr–Pd": 2.76}, "neighbours": {"Zr": "8 Pd at 2.76 Å and 6 Zn (2 at 3.03 and 4 at 3.17 Å)", "Pd": "4 Zn (2 at 2.66 and 2 at 2.76 Å), 2 Ga at 2.66 Å, 2 Zr at 2.76 Å and 6 Pd (1 at 2.85, 4 at 3.17 and 1 at 3.22 Å)", "Zn1": "8 Pd at 2.66 Å and 2 Zr at 3.03 Å", "Zn2": "8 Pd at 2.76 Å, 2 Ga at 3.03 Å and 4 Zr at 3.17 Å", "Ga": "8 Pd at 2.66 Å and 2 Zn at 3.03 Å"}, "lowest_mixture_of_other_formulas": [{"formula": "PdZn", "space_group": "P4/mmm", "share_of_atoms": 0.5, "formation_energy_eV_per_atom": -0.596, "structure_is_from": "the Materials Project"}, {"formula": "ZrPdGa", "space_group": "P2_1/m", "share_of_atoms": 0.25, "formation_energy_eV_per_atom": -0.814, "structure_is_by_analogy": true}, {"formula": "ZrPd3", "space_group": "P6_3/mmc", "share_of_atoms": 0.167, "formation_energy_eV_per_atom": -0.847, "structure_is_from": "the Materials Project"}, {"formula": "PdGa", "space_group": "P2_13", "share_of_atoms": 0.083, "formation_energy_eV_per_atom": -0.656, "structure_is_from": "the Materials Project"}], "energy_above_that_mixture_meV_per_atom": 86}, "structure": {"cell": {"a": 4.487, "c": 6.062}, "sites": [["Zr", "1a", 0, 0, 0], ["Pd", "4i", 0, 0.5, 0.2653], ["Zn", "1b", 0, 0, 0.5], ["Zn", "1c", 0.5, 0.5, 0], ["Ga", "1d", 0.5, 0.5, 0.5]], "relaxed_in": "r²SCAN", "before_relaxation": {"source": "a calculated one from the Open Quantum Materials Database", "space_group": "P4/mmm", "cell": {"a": 4.526, "c": 6.152}, "sites": [["Zr", "1a", 0, 0, 0], ["Pd", "4i", 0, 0.5, 0.2656], ["Zn", "1b", 0, 0, 0.5], ["Zn", "1c", 0.5, 0.5, 0], ["Ga", "1d", 0.5, 0.5, 0.5]]}}, "notes_on_the_results": {"notes": ["Started from a learned potential's guess instead, DFT relaxes the crystal into another form, which isn't clearly lower.", "The formation energy is relative to ω-Zr (lower in r²SCAN than its usual form), fcc Pd (ferromagnetic in r²SCAN, unlike the real metal; the moments lower that metal by about 10 meV per Pd atom), hcp Zn and α-Ga.", "No lower state came from starting with parallel or opposed spins."]}, "run_times": {"relaxation_and_ground_state": ["The learned potential PET-MAD, first guess at the structure, which DFT may not use (8 atoms): 9 s on 4 vCPUs (AMD EPYC).", "r²SCAN single point, 19 runs: from 8 s (8 atoms, 294 k-points, light settings) to 30 s (16 atoms, 128 k-points, spin-polarised, light settings) on 4 vCPUs (AMD EPYC), summing to 5.5 min.", "r²SCAN single point, 2 runs (16 atoms, spin-polarised, light settings): 10 s (144 k-points) and 13 s (128 k-points) on 16 vCPUs (AMD EPYC).", "r²SCAN relaxation, 3 runs (8 atoms): from 8 s (108 k-points, 4 steps) to 33 s (294 k-points, 9 steps) on 4 vCPUs (AMD EPYC), summing to 57 s.", "r²SCAN relaxation (8 atoms, 720 k-points, 6 steps): 11 s on 16 vCPUs (AMD EPYC).", "r²SCAN single point with band energies (8 atoms, 360 k-points, bands at 186 k-points): 21 s on 4 vCPUs (AMD EPYC).", "Together these used 37 vCPU-minutes."]}}